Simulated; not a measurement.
{"formula": "SnSe2", "space_group": "P-3m1", "property": "infrared spectrum", "method": {"name": "r²SCAN+rVV10, from the harmonic vibrations at Γ and the Born charges, with the response to a field in r²SCAN", "program": "dft", "known_error": "In our tests of r²SCAN on 200 measured infrared and Raman lines of 41 crystals, half of the frequencies were within 1.6% and nine in ten within 7%, soft ones worst, but no intensity was compared with a measurement."}, "notes": ["By symmetry, the optical modes are A1g + Eg, seen in Raman spectra alone; and A2u + Eu, seen in infrared spectra alone.", "The lines are at their harmonic, transverse frequencies. Stability away from Γ wasn't calculated. Intensities are areas, averaged over directions and for a mole of the formula as it's written. A relative one has the largest as 100, and is null where symmetry forbids the line. Brackets give the direction of the field that is absorbed. Only the main shares of the kinetic energy are given. A line with no motion named may still stretch bonds.", "The values leave out spin–orbit coupling."], "caution": "The crystal's structure or ground state is in some doubt; see the notes after the results.", "structure": {"cell": {"a": 3.825, "c": 6.233}, "sites": [["Sn", "1a", 0, 0, 0], ["Se", "2d", "1/3", "2/3", 0.2529]], "relaxed_in": "r²SCAN+rVV10", "starting_structure": "a measured one from the Crystallography Open Database"}, "values": {"infrared_active_lines": 2, "strongest_line_cm-1": 147, "its_intensity_km_per_mol": 734, "total_intensity_km_per_mol": 787, "highest_polar_longitudinal_frequency_cm-1": 259, "lines": [{"frequency_cm-1": 122, "symmetry": "Eg", "relative_intensity": null, "raman_active": true, "kinetic_energy": "Se 100%"}, {"frequency_cm-1": 147, "symmetry": "Eu (⊥ c)", "relative_intensity": 100, "raman_active": false, "kinetic_energy": "Sn 57%, Se 43%", "motion": "stretches Sn–Se"}, {"frequency_cm-1": 190, "symmetry": "A1g", "relative_intensity": null, "raman_active": true, "kinetic_energy": "Se 100%"}, {"frequency_cm-1": 250, "symmetry": "A2u (∥ c)", "relative_intensity": 7, "raman_active": false, "kinetic_energy": "Sn 57%, Se 43%", "motion": "stretches Sn–Se"}]}, "ground_state": {"method": "r²SCAN+rVV10", "program": "dft", "energy_above_hull_meV_per_atom": 0, "magnetic_order": "none"}, "notes_on_the_results": {"notes": ["The Born charges, as means over directions and each element's atoms, are 4.00 for Sn and −2.00 for Se.", "The remaining notes are on the crystal's structure and ground state.", "At its size, the gap in r²SCAN+rVV10 is typically 20 to 40% too narrow, by our tests, and can be under half the real one."]}, "run_times": {"this_property": ["r²SCAN+rVV10 finite-difference Γ-point phonons with their ground state (3 atoms, 320 k-points): 13 s on 16 vCPUs (AMD EPYC).", "r²SCAN DFPT permittivity and Born charges with their ground state (3 atoms, 320 k-points, 1,568-point k-mesh for the field's response in a reduced basis): 5.7 min on 4 vCPUs (Intel Xeon).", "Together these used 26 vCPU-minutes."]}}